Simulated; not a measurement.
{"formula": "Fr2RbMoF6", "space_group": "Fm-3m", "property": "magnetic ground state among collinear orders", "method": {"name": "r²SCAN+U (U = 2.7 eV on Mo)", "program": "dft", "known_error": "On oxides and halides with a U in our tests, it told rightly whether a magnet has a net moment or is an antiferromagnet in 158 of 184, missed measured ordered moments by 0.3 μB on average, and gave an order to 10 of 11 that really have none."}, "notes": ["The moments are spins alone, and a site's is that within a sphere whose radius is about 0.4 of its atom's shortest bond. That holds only a third to three quarters of a 4d or 5d ion's spin.", "The values with spin–orbit coupling rest on a further run, with no atom moved and the spins started along c. All the others leave it out.", "Nearly all the compounds of Fr from which the hull is built are copies of like elements' compounds, so a missing competing phase is likelier than usual.", "The gap in r²SCAN+U may be too narrow, but a U on Mo or W can also open a gap in a crystal that is really a metal."], "caution": "Some of these results are doubtful; see the notes after them.", "structure": {"cell": {"a": 9.487}, "sites": [["Fr", "8c", 0.25, 0.25, 0.25], ["Rb", "4a", 0, 0, 0], ["Mo", "4b", 0.5, 0.5, 0.5], ["F", "24e", 0.2821, 0, 0]], "relaxed_in": "r²SCAN+U (U = 2.7 eV on Mo)", "starting_structure": "a guess, made by putting other elements into another crystal's structure, with its cell estimated from like compounds, by learned potentials and a fit to DFT's volumes"}, "values": {"magnetic_order": "ferromagnetic", "kind_of_order_is_decided_in_this_method": false, "net_moment_μB_per_formula_unit": 3.0, "magnetisation_T": 0.16, "site_moments_μB": {"Mo": 1.75, "F": 0.03}, "with_spin_orbit": {"sizes_of_spin_moments_μB": {"Mo": 1.75}, "net_spin_moment_μB_per_formula_unit": 3.0}, "without_it_on_the_same_k_points": {"sizes_of_spin_moments_μB": {"Mo": 1.75}, "net_spin_moment_μB_per_formula_unit": 3.0}, "list_of_orders": [{"order": "spins opposed in 2/3 of the Mo–Mo pairs at 6.71 Å", "energy_meV_per_magnetic_atom": -0.4}, {"order": "spins opposed in half of the Mo–Mo pairs at 6.71 Å", "energy_meV_per_magnetic_atom": -0.1}, {"order": "parallel spins", "energy_meV_per_magnetic_atom": 0}, {"order": "no moments", "energy_meV_per_magnetic_atom": 3887}]}, "ground_state": {"method": "r²SCAN+U", "program": "dft", "energy_above_hull_meV_per_atom": 0}, "notes_on_the_results": {"notes": ["By their coarse meshes of k-points, the list's energies can be several meV off.", "The lowest orders that were compared lie within 1 meV per magnetic atom of each other, so in this method the crystal would order only below about 10 K, if at all, unless other pairs of spins couple more strongly.", "The magnetic order is undecided, since the lowest states are too close to rank with confidence. One of them has opposed spins and no net moment, and the values are for another.", "No state is clearly lower than this one, of those found from four collinear starts. The list's distances and energies, per Mo, are from rougher runs with fewer k-points, on the structure relaxed from parallel spins. With the full k-points, and relaxed only where that promised a gain, the best other state lies 0.2 meV per Mo lower. That is so slight that parallel spins are shown by convention. The gap depends on the order: in r²SCAN+U and on the same k-points, another state, with opposed spins and no net moment, has a gap that is 0.07 eV wider. In the list, the state at +3887 is a metal."]}}